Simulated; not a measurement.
{"formula": "BiNiSbO6", "space_group": "P4_2nm", "property": "band gap and magnetic moments under pressure", "method": {"name": "r²SCAN+U (U = 2.4 eV on Ni), from cells of slightly less and more volume with the shape and atoms relaxed, at 0 K", "program": "dft", "known_error": "In our tests of r²SCAN on nine mostly stiff crystals without moments, the gap's dE/d ln V was on average 1.0 eV from the measured one and its dE/dP 7 meV per GPa, though a soft crystal's error per GPa can be many times that, and those tests say nothing of a magnet's slopes."}, "notes": ["The slopes leave out spin–orbit coupling, which can change them.", "The remaining notes are on the crystal's structure and ground state.", "In our tests on oxides of divalent Mn or Ni, the gap in r²SCAN with a U was mostly too narrow, by up to 1.8 eV.", "r²SCAN+U can choose the wrong magnetic order, or give one to a crystal that really has none."], "caution": "Some of these results are doubtful; see the notes after them.", "structure": {"cell": {"a": 4.747, "c": 9.491}, "sites": [["Bi", "2a", 0, 0, 0], ["Ni", "2a", 0, 0, 0.3317], ["Sb", "2a", 0, 0, 0.6653], ["O", "4c", 0.1871, 0.1871, 0.5035], ["O", "4c", 0.1943, 0.1943, 0.8246], ["O", "4c", 0.2021, 0.2021, 0.1684]], "relaxed_in": "r²SCAN+U (U = 2.4 eV on Ni)", "starting_structure": "a calculated one from the Alexandria database"}, "values": {"gap_slope_with_pressure_meV_per_GPa": null, "gap_slope_with_log_volume_eV": null, "least_direct_gap_slope_with_log_volume_eV": null, "log_moment_slope_with_log_volume": 0.0, "hydrostatic_bulk_modulus_GPa": 172}, "ground_state": {"method": "r²SCAN+U", "program": "dft", "energy_above_hull_meV_per_atom": 17, "band_gap_eV": 0.6, "band_gap_with_spin_orbit_eV": 0.62, "magnetic_order": "antiferromagnetic"}, "notes_on_the_results": {"notes": ["With 2% less and more volume (steps of 0.02 in ln V), and the shape and atoms relaxed, in the same magnetic order, the pressure changes by +3.61 and −3.25 GPa, which is a bulk modulus of 172 GPa. Each 1% of volume changes a by 0.41% and c by 0.19%.", "The r²SCAN+U gap changes by +83 meV when squeezed and by −95 meV when stretched. Those make no single slope. The squeezed side alone gives a dE/d ln V of −4.14 eV and the stretched side −4.76, and neither counts as a result.", "The least direct gap changes by +81 meV when squeezed and by −141 meV when stretched. Those make no single slope. The squeezed side alone gives a dE/d ln V of −4.06 eV and the stretched side −7.07, and neither counts as a result.", "The integral of the spin density's size, which is 0.22 μB per atom, changes by −0.01% when squeezed and by +0.01% when stretched, so d ln m/d ln V is 0.00.", "The remaining notes are on the crystal's structure and ground state.", "The ground state's band edges weren't searched for again with spin–orbit coupling, so its gap with that may be too wide."]}, "run_times": {"this_property": ["r²SCAN+U relaxation in a fixed cell, 7 runs (36 atoms, 90 k-points, spin-polarised): from 2.4 min (2 steps) to 7.0 min (5 steps) on 16 vCPUs (AMD EPYC), summing to 31 min.", "r²SCAN+U single point with band energies, 3 runs (36 atoms, 90 k-points, spin-polarised): from 2.2 min (bands at 82 k-points) to 2.6 min (bands at 81 k-points) on 16 vCPUs (AMD EPYC), summing to 7.2 min.", "Together these used 10 vCPU-hours."]}}